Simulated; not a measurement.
{"series": "On β-ZrF₄(-111), a compound of Si hands one Cl to one Zr atom, and leaves with one of the surface's halogen atoms", "what_changes": "the ligands that stay", "about": "These values are gathered from the members' own records, and the series may have further members that aren't given here. A pair of members is compared in the methods that have both. The methods disagree on it if two put it in opposite orders, each by more than any stated margin, and it's otherwise too close to tell if one is within that margin. Signs are counted likewise. A percentage is null where the mean size is within the margin. Agreement between methods doesn't show that they're right.", "quantities": [{"quantity": "the barrier from the lowest earlier minimum on the surface to the saddle, in eV", "methods_and_checks": ["A model of a step in thermal atomic layer etching. Materials and reagents are varied systematically, so this pair needn't be a known or workable etch. A star marks what is bound to the surface. Each gas is the one written molecule, though some would condense or form dimers, as those of Al and Ga do strongly. Plane-wave PAW DFT on slabs in the DFT code, with no zero-point terms. A learned potential proposed the structures, r²SCAN+rVV10 converged them, and any other method is a single point on those. This sort missed our check against the temperatures at which chlorosilanes begin to exchange Cl for F on fluoride powders, which tests only an order. Over 14 cases, the path's highest point over the free reagent in r²SCAN+rVV10 put 16 of 22 like pairs (73%) in the measured order, where the mark was 75% and chance gives 50%. No other reagent or sort of surface was tested. Si(CH₃)₄, which doesn't react, lay above SiCl₄ on 5 of the 5 fluorides that have both values, where the mark was 5 of 6. No single step's measured barrier was found. RPBE has no dispersion term, so can put a state that dispersion binds, as it does a large adsorbed molecule, far too high. The methods' agreement is therefore also counted without it. A search with twice the effort and another seed led DFT to a highest saddle or a product over 0.1 eV lower in 8 of 28 repeated cases (by up to 1.19 eV), and to another sort of outcome in 3. On bare oxides alone, it found a lower one in 4 of 7. "], "members": [{"member": "SiCl₂(CH₃)₂", "note": "F* + SiCl₂(CH₃)₂ → Cl* + SiFCl(CH₃)₂. Si goes to a terminal F of the same Zr atom. Its own record lists a doubt. It counts from the gas bound at another site.", "r²SCAN+rVV10": 1.01, "HSE06-D3(BJ)": 1.06, "rev-vdW-DF2": 0.96, "RPBE": 0.71, "ωB97M-V": 1.06}, {"member": "SiCl₃(CH₃)", "note": "F* + SiCl₃(CH₃) → Cl* + SiFCl₂(CH₃). Si goes to a terminal F of the same Zr atom.", "r²SCAN+rVV10": 0.97, "HSE06-D3(BJ)": 0.98, "rev-vdW-DF2": 0.94, "RPBE": 0.81, "ωB97M-V": 1.03}, {"member": "SiCl₄", "note": "F* + SiCl₄ → Cl* + SiFCl₃. Si goes to a terminal F of the same Zr atom.", "r²SCAN+rVV10": 0.97, "HSE06-D3(BJ)": 1.03, "rev-vdW-DF2": 0.98, "RPBE": 0.93, "ωB97M-V": 1.03}, {"member": "SiHCl(CH₃)₂", "note": "F* + SiHCl(CH₃)₂ → Cl* + SiHF(CH₃)₂. Si goes to a terminal F of the same Zr atom. Its own record lists a doubt. It counts from the gas bound at another site.", "r²SCAN+rVV10": 0.95, "HSE06-D3(BJ)": 1.02, "rev-vdW-DF2": 0.94, "RPBE": 0.81, "ωB97M-V": 1.0}], "agreement": {"margin": 0.03, "all methods but RPBE": {"on_each_member's_sign": {"agree": 4, "disagree": 0}, "on_each_pair's_order": {"agree": 0, "disagree": 0, "too_close_to_tell": 6}}, "all methods": {"on_each_member's_sign": {"agree": 4, "disagree": 0}, "on_each_pair's_order": {"agree": 0, "disagree": 3, "too_close_to_tell": 3}}, "HSE06-D3(BJ) against r²SCAN+rVV10": {"on_each_member's_sign": {"agree": 4, "disagree": 0}, "on_each_pair's_order": {"agree": 2, "disagree": 0, "too_close_to_tell": 4}, "mean_difference": 0.0475, "mean_absolute_difference_as_percent_of_the_mean_size": 4.9, "mean_absolute_difference_in_changes_between_members_as_percent_of_their_mean_size": 105.6}, "rev-vdW-DF2 against r²SCAN+rVV10": {"on_each_member's_sign": {"agree": 4, "disagree": 0}, "on_each_pair's_order": {"agree": 0, "disagree": 0, "too_close_to_tell": 6}, "mean_difference": -0.02, "mean_absolute_difference_as_percent_of_the_mean_size": 2.6, "mean_absolute_difference_in_changes_between_members_as_percent_of_their_mean_size": 111.1}, "ωB97M-V against r²SCAN+rVV10": {"on_each_member's_sign": {"agree": 4, "disagree": 0}, "on_each_pair's_order": {"agree": 1, "disagree": 0, "too_close_to_tell": 5}, "mean_difference": 0.055, "mean_absolute_difference_as_percent_of_the_mean_size": 5.6, "mean_absolute_difference_in_changes_between_members_as_percent_of_their_mean_size": 22.2}, "RPBE against r²SCAN+rVV10": {"on_each_member's_sign": {"agree": 4, "disagree": 0}, "on_each_pair's_order": {"agree": 0, "disagree": 3, "too_close_to_tell": 3}, "mean_difference": -0.16, "mean_absolute_difference_as_percent_of_the_mean_size": 16.4, "mean_absolute_difference_in_changes_between_members_as_percent_of_their_mean_size": 444.4}}}, {"quantity": "the largest rise on the whole way from the reactants to the products, any desorption included, in eV", "methods_and_checks": ["A model of a step in thermal atomic layer etching. Materials and reagents are varied systematically, so this pair needn't be a known or workable etch. A star marks what is bound to the surface. Each gas is the one written molecule, though some would condense or form dimers, as those of Al and Ga do strongly. Plane-wave PAW DFT on slabs in the DFT code, with no zero-point terms. A learned potential proposed the structures, r²SCAN+rVV10 converged them, and any other method is a single point on those. This sort missed our check against the temperatures at which chlorosilanes begin to exchange Cl for F on fluoride powders, which tests only an order. Over 14 cases, the path's highest point over the free reagent in r²SCAN+rVV10 put 16 of 22 like pairs (73%) in the measured order, where the mark was 75% and chance gives 50%. No other reagent or sort of surface was tested. Si(CH₃)₄, which doesn't react, lay above SiCl₄ on 5 of the 5 fluorides that have both values, where the mark was 5 of 6. No single step's measured barrier was found. RPBE has no dispersion term, so can put a state that dispersion binds, as it does a large adsorbed molecule, far too high. The methods' agreement is therefore also counted without it. A search with twice the effort and another seed led DFT to a highest saddle or a product over 0.1 eV lower in 8 of 28 repeated cases (by up to 1.19 eV), and to another sort of outcome in 3. On bare oxides alone, it found a lower one in 4 of 7. "], "members": [{"member": "SiCl₂(CH₃)₂", "note": "F* + SiCl₂(CH₃)₂ → Cl* + SiFCl(CH₃)₂. Si goes to a terminal F of the same Zr atom. Its own record lists a doubt. It counts from the gas bound at another site.", "r²SCAN+rVV10": 1.01, "HSE06-D3(BJ)": 1.06, "rev-vdW-DF2": 0.96, "RPBE": 1.2, "ωB97M-V": 1.06}, {"member": "SiCl₃(CH₃)", "note": "F* + SiCl₃(CH₃) → Cl* + SiFCl₂(CH₃). Si goes to a terminal F of the same Zr atom.", "r²SCAN+rVV10": 0.97, "HSE06-D3(BJ)": 0.98, "rev-vdW-DF2": 0.94, "RPBE": 1.31, "ωB97M-V": 1.03}, {"member": "SiCl₄", "note": "F* + SiCl₄ → Cl* + SiFCl₃. Si goes to a terminal F of the same Zr atom.", "r²SCAN+rVV10": 0.97, "HSE06-D3(BJ)": 1.03, "rev-vdW-DF2": 0.98, "RPBE": 1.38, "ωB97M-V": 1.03}, {"member": "SiHCl(CH₃)₂", "note": "F* + SiHCl(CH₃)₂ → Cl* + SiHF(CH₃)₂. Si goes to a terminal F of the same Zr atom. Its own record lists a doubt. It counts from the gas bound at another site.", "r²SCAN+rVV10": 0.95, "HSE06-D3(BJ)": 1.02, "rev-vdW-DF2": 0.94, "RPBE": 1.13, "ωB97M-V": 1.0}], "agreement": {"margin": 0.03, "all methods but RPBE": {"on_each_member's_sign": {"agree": 4, "disagree": 0}, "on_each_pair's_order": {"agree": 0, "disagree": 0, "too_close_to_tell": 6}}, "all methods": {"on_each_member's_sign": {"agree": 4, "disagree": 0}, "on_each_pair's_order": {"agree": 0, "disagree": 3, "too_close_to_tell": 3}}, "HSE06-D3(BJ) against r²SCAN+rVV10": {"on_each_member's_sign": {"agree": 4, "disagree": 0}, "on_each_pair's_order": {"agree": 2, "disagree": 0, "too_close_to_tell": 4}, "mean_difference": 0.0475, "mean_absolute_difference_as_percent_of_the_mean_size": 4.9, "mean_absolute_difference_in_changes_between_members_as_percent_of_their_mean_size": 105.6}, "rev-vdW-DF2 against r²SCAN+rVV10": {"on_each_member's_sign": {"agree": 4, "disagree": 0}, "on_each_pair's_order": {"agree": 0, "disagree": 0, "too_close_to_tell": 6}, "mean_difference": -0.02, "mean_absolute_difference_as_percent_of_the_mean_size": 2.6, "mean_absolute_difference_in_changes_between_members_as_percent_of_their_mean_size": 111.1}, "ωB97M-V against r²SCAN+rVV10": {"on_each_member's_sign": {"agree": 4, "disagree": 0}, "on_each_pair's_order": {"agree": 1, "disagree": 0, "too_close_to_tell": 5}, "mean_difference": 0.055, "mean_absolute_difference_as_percent_of_the_mean_size": 5.6, "mean_absolute_difference_in_changes_between_members_as_percent_of_their_mean_size": 22.2}, "RPBE against r²SCAN+rVV10": {"on_each_member's_sign": {"agree": 4, "disagree": 0}, "on_each_pair's_order": {"agree": 1, "disagree": 2, "too_close_to_tell": 3}, "mean_difference": 0.28, "mean_absolute_difference_as_percent_of_the_mean_size": 28.7, "mean_absolute_difference_in_changes_between_members_as_percent_of_their_mean_size": 466.7}}}, {"quantity": "the saddle's energy from the gas, in eV", "methods_and_checks": ["A model of a step in thermal atomic layer etching. Materials and reagents are varied systematically, so this pair needn't be a known or workable etch. A star marks what is bound to the surface. Each gas is the one written molecule, though some would condense or form dimers, as those of Al and Ga do strongly. Plane-wave PAW DFT on slabs in the DFT code, with no zero-point terms. A learned potential proposed the structures, r²SCAN+rVV10 converged them, and any other method is a single point on those. This sort missed our check against the temperatures at which chlorosilanes begin to exchange Cl for F on fluoride powders, which tests only an order. Over 14 cases, the path's highest point over the free reagent in r²SCAN+rVV10 put 16 of 22 like pairs (73%) in the measured order, where the mark was 75% and chance gives 50%. No other reagent or sort of surface was tested. Si(CH₃)₄, which doesn't react, lay above SiCl₄ on 5 of the 5 fluorides that have both values, where the mark was 5 of 6. No single step's measured barrier was found. RPBE has no dispersion term, so can put a state that dispersion binds, as it does a large adsorbed molecule, far too high. The methods' agreement is therefore also counted without it. A search with twice the effort and another seed led DFT to a highest saddle or a product over 0.1 eV lower in 8 of 28 repeated cases (by up to 1.19 eV), and to another sort of outcome in 3. On bare oxides alone, it found a lower one in 4 of 7. "], "members": [{"member": "SiCl₂(CH₃)₂", "note": "F* + SiCl₂(CH₃)₂ → Cl* + SiFCl(CH₃)₂. Si goes to a terminal F of the same Zr atom. Its own record lists a doubt.", "r²SCAN+rVV10": 0.31, "HSE06-D3(BJ)": 0.36, "rev-vdW-DF2": 0.44, "RPBE": 1.2, "ωB97M-V": 0.34}, {"member": "SiCl₃(CH₃)", "note": "F* + SiCl₃(CH₃) → Cl* + SiFCl₂(CH₃). Si goes to a terminal F of the same Zr atom.", "r²SCAN+rVV10": 0.35, "HSE06-D3(BJ)": 0.34, "rev-vdW-DF2": 0.49, "RPBE": 1.31, "ωB97M-V": 0.39}, {"member": "SiCl₄", "note": "F* + SiCl₄ → Cl* + SiFCl₃. Si goes to a terminal F of the same Zr atom.", "r²SCAN+rVV10": 0.42, "HSE06-D3(BJ)": 0.45, "rev-vdW-DF2": 0.58, "RPBE": 1.38, "ωB97M-V": 0.47}, {"member": "SiHCl(CH₃)₂", "note": "F* + SiHCl(CH₃)₂ → Cl* + SiHF(CH₃)₂. Si goes to a terminal F of the same Zr atom. Its own record lists a doubt.", "r²SCAN+rVV10": 0.3, "HSE06-D3(BJ)": 0.35, "rev-vdW-DF2": 0.42, "RPBE": 1.13, "ωB97M-V": 0.32}], "agreement": {"margin": 0.03, "all methods but RPBE": {"on_each_member's_sign": {"agree": 4, "disagree": 0}, "on_each_pair's_order": {"agree": 3, "disagree": 0, "too_close_to_tell": 3}}, "all methods": {"on_each_member's_sign": {"agree": 4, "disagree": 0}, "on_each_pair's_order": {"agree": 3, "disagree": 0, "too_close_to_tell": 3}}, "HSE06-D3(BJ) against r²SCAN+rVV10": {"on_each_member's_sign": {"agree": 4, "disagree": 0}, "on_each_pair's_order": {"agree": 3, "disagree": 0, "too_close_to_tell": 3}, "mean_difference": 0.03, "mean_absolute_difference_as_percent_of_the_mean_size": 10.1, "mean_absolute_difference_in_changes_between_members_as_percent_of_their_mean_size": 50.0}, "rev-vdW-DF2 against r²SCAN+rVV10": {"on_each_member's_sign": {"agree": 4, "disagree": 0}, "on_each_pair's_order": {"agree": 5, "disagree": 0, "too_close_to_tell": 1}, "mean_difference": 0.138, "mean_absolute_difference_as_percent_of_the_mean_size": 39.9, "mean_absolute_difference_in_changes_between_members_as_percent_of_their_mean_size": 32.5}, "ωB97M-V against r²SCAN+rVV10": {"on_each_member's_sign": {"agree": 4, "disagree": 0}, "on_each_pair's_order": {"agree": 5, "disagree": 0, "too_close_to_tell": 1}, "mean_difference": 0.035, "mean_absolute_difference_as_percent_of_the_mean_size": 10.1, "mean_absolute_difference_in_changes_between_members_as_percent_of_their_mean_size": 25.0}, "RPBE against r²SCAN+rVV10": {"on_each_member's_sign": {"agree": 4, "disagree": 0}, "on_each_pair's_order": {"agree": 5, "disagree": 0, "too_close_to_tell": 1}, "mean_difference": 0.91, "mean_absolute_difference_as_percent_of_the_mean_size": 263.8, "mean_absolute_difference_in_changes_between_members_as_percent_of_their_mean_size": 115.0}}}, {"quantity": "the adsorption energy, in eV", "methods_and_checks": ["A model of a step in thermal atomic layer etching. Materials and reagents are varied systematically, so this pair needn't be a known or workable etch. A star marks what is bound to the surface. Each gas is the one written molecule, though some would condense or form dimers, as those of Al and Ga do strongly. Plane-wave PAW DFT on slabs in the DFT code, with no zero-point terms. A learned potential proposed the structures, r²SCAN+rVV10 converged them, and any other method is a single point on those. This sort missed our check against the temperatures at which chlorosilanes begin to exchange Cl for F on fluoride powders, which tests only an order. Over 14 cases, the path's highest point over the free reagent in r²SCAN+rVV10 put 16 of 22 like pairs (73%) in the measured order, where the mark was 75% and chance gives 50%. No other reagent or sort of surface was tested. Si(CH₃)₄, which doesn't react, lay above SiCl₄ on 5 of the 5 fluorides that have both values, where the mark was 5 of 6. No single step's measured barrier was found. RPBE has no dispersion term, so can put a state that dispersion binds, as it does a large adsorbed molecule, far too high. The methods' agreement is therefore also counted without it. A search with twice the effort and another seed led DFT to a highest saddle or a product over 0.1 eV lower in 8 of 28 repeated cases (by up to 1.19 eV), and to another sort of outcome in 3. On bare oxides alone, it found a lower one in 4 of 7. "], "members": [{"member": "SiCl₂(CH₃)₂", "note": "F* + SiCl₂(CH₃)₂ → Cl* + SiFCl(CH₃)₂. Its own record lists a doubt.", "r²SCAN+rVV10": -0.7, "HSE06-D3(BJ)": -0.7, "rev-vdW-DF2": -0.51, "RPBE": 0.49, "ωB97M-V": -0.72}, {"member": "SiCl₃(CH₃)", "note": "F* + SiCl₃(CH₃) → Cl* + SiFCl₂(CH₃).", "r²SCAN+rVV10": -0.62, "HSE06-D3(BJ)": -0.64, "rev-vdW-DF2": -0.45, "RPBE": 0.49, "ωB97M-V": -0.64}, {"member": "SiCl₄", "note": "F* + SiCl₄ → Cl* + SiFCl₃.", "r²SCAN+rVV10": -0.55, "HSE06-D3(BJ)": -0.59, "rev-vdW-DF2": -0.39, "RPBE": 0.45, "ωB97M-V": -0.56}, {"member": "SiHCl(CH₃)₂", "note": "F* + SiHCl(CH₃)₂ → Cl* + SiHF(CH₃)₂. Its own record lists a doubt.", "r²SCAN+rVV10": -0.65, "HSE06-D3(BJ)": -0.67, "rev-vdW-DF2": -0.51, "RPBE": 0.32, "ωB97M-V": -0.68}], "agreement": {"margin": 0.03, "all methods but RPBE": {"on_each_member's_sign": {"agree": 4, "disagree": 0}, "on_each_pair's_order": {"agree": 4, "disagree": 0, "too_close_to_tell": 2}}, "all methods": {"on_each_member's_sign": {"agree": 0, "disagree": 4}, "on_each_pair's_order": {"agree": 1, "disagree": 3, "too_close_to_tell": 2}}, "HSE06-D3(BJ) against r²SCAN+rVV10": {"on_each_member's_sign": {"agree": 4, "disagree": 0}, "on_each_pair's_order": {"agree": 4, "disagree": 0, "too_close_to_tell": 2}, "mean_difference": -0.02, "mean_absolute_difference_as_percent_of_the_mean_size": 3.2, "mean_absolute_difference_in_changes_between_members_as_percent_of_their_mean_size": 25.0}, "rev-vdW-DF2 against r²SCAN+rVV10": {"on_each_member's_sign": {"agree": 4, "disagree": 0}, "on_each_pair's_order": {"agree": 4, "disagree": 0, "too_close_to_tell": 2}, "mean_difference": 0.165, "mean_absolute_difference_as_percent_of_the_mean_size": 26.2, "mean_absolute_difference_in_changes_between_members_as_percent_of_their_mean_size": 33.3}, "ωB97M-V against r²SCAN+rVV10": {"on_each_member's_sign": {"agree": 4, "disagree": 0}, "on_each_pair's_order": {"agree": 5, "disagree": 0, "too_close_to_tell": 1}, "mean_difference": -0.02, "mean_absolute_difference_as_percent_of_the_mean_size": 3.2, "mean_absolute_difference_in_changes_between_members_as_percent_of_their_mean_size": 12.5}, "RPBE against r²SCAN+rVV10": {"on_each_member's_sign": {"agree": 0, "disagree": 4}, "on_each_pair's_order": {"agree": 1, "disagree": 3, "too_close_to_tell": 2}, "mean_difference": 1.07, "mean_absolute_difference_as_percent_of_the_mean_size": 169.4, "mean_absolute_difference_in_changes_between_members_as_percent_of_their_mean_size": 160.4}}}, {"quantity": "the reaction energy, in eV", "methods_and_checks": ["A model of a step in thermal atomic layer etching. Materials and reagents are varied systematically, so this pair needn't be a known or workable etch. A star marks what is bound to the surface. Each gas is the one written molecule, though some would condense or form dimers, as those of Al and Ga do strongly. Plane-wave PAW DFT on slabs in the DFT code, with no zero-point terms. A learned potential proposed the structures, r²SCAN+rVV10 converged them, and any other method is a single point on those. This sort missed our check against the temperatures at which chlorosilanes begin to exchange Cl for F on fluoride powders, which tests only an order. Over 14 cases, the path's highest point over the free reagent in r²SCAN+rVV10 put 16 of 22 like pairs (73%) in the measured order, where the mark was 75% and chance gives 50%. No other reagent or sort of surface was tested. Si(CH₃)₄, which doesn't react, lay above SiCl₄ on 5 of the 5 fluorides that have both values, where the mark was 5 of 6. No single step's measured barrier was found. RPBE has no dispersion term, so can put a state that dispersion binds, as it does a large adsorbed molecule, far too high. The methods' agreement is therefore also counted without it. A search with twice the effort and another seed led DFT to a highest saddle or a product over 0.1 eV lower in 8 of 28 repeated cases (by up to 1.19 eV), and to another sort of outcome in 3. On bare oxides alone, it found a lower one in 4 of 7. "], "members": [{"member": "SiCl₂(CH₃)₂", "note": "F* + SiCl₂(CH₃)₂ → Cl* + SiFCl(CH₃)₂. Its own record lists a doubt.", "r²SCAN+rVV10": -0.2, "HSE06-D3(BJ)": -0.18, "rev-vdW-DF2": -0.14, "RPBE": -0.06, "ωB97M-V": -0.16}, {"member": "SiCl₃(CH₃)", "note": "F* + SiCl₃(CH₃) → Cl* + SiFCl₂(CH₃).", "r²SCAN+rVV10": -0.25, "HSE06-D3(BJ)": -0.22, "rev-vdW-DF2": -0.18, "RPBE": -0.1, "ωB97M-V": -0.21}, {"member": "SiCl₄", "note": "F* + SiCl₄ → Cl* + SiFCl₃.", "r²SCAN+rVV10": -0.27, "HSE06-D3(BJ)": -0.24, "rev-vdW-DF2": -0.19, "RPBE": -0.11, "ωB97M-V": -0.23}, {"member": "SiHCl(CH₃)₂", "note": "F* + SiHCl(CH₃)₂ → Cl* + SiHF(CH₃)₂. Its own record lists a doubt.", "r²SCAN+rVV10": -0.12, "HSE06-D3(BJ)": -0.11, "rev-vdW-DF2": -0.07, "RPBE": 0.02, "ωB97M-V": -0.09}], "agreement": {"margin": 0.03, "all methods but RPBE": {"on_each_member's_sign": {"agree": 4, "disagree": 0}, "on_each_pair's_order": {"agree": 5, "disagree": 0, "too_close_to_tell": 1}}, "all methods": {"on_each_member's_sign": {"agree": 3, "disagree": 0, "too_close_to_tell": 1}, "on_each_pair's_order": {"agree": 5, "disagree": 0, "too_close_to_tell": 1}}, "HSE06-D3(BJ) against r²SCAN+rVV10": {"on_each_member's_sign": {"agree": 4, "disagree": 0}, "on_each_pair's_order": {"agree": 5, "disagree": 0, "too_close_to_tell": 1}, "mean_difference": 0.0225, "mean_absolute_difference_as_percent_of_the_mean_size": 10.7, "mean_absolute_difference_in_changes_between_members_as_percent_of_their_mean_size": 14.0}, "rev-vdW-DF2 against r²SCAN+rVV10": {"on_each_member's_sign": {"agree": 4, "disagree": 0}, "on_each_pair's_order": {"agree": 5, "disagree": 0, "too_close_to_tell": 1}, "mean_difference": 0.065, "mean_absolute_difference_as_percent_of_the_mean_size": 31.0, "mean_absolute_difference_in_changes_between_members_as_percent_of_their_mean_size": 20.0}, "ωB97M-V against r²SCAN+rVV10": {"on_each_member's_sign": {"agree": 4, "disagree": 0}, "on_each_pair's_order": {"agree": 5, "disagree": 0, "too_close_to_tell": 1}, "mean_difference": 0.0375, "mean_absolute_difference_as_percent_of_the_mean_size": 17.9, "mean_absolute_difference_in_changes_between_members_as_percent_of_their_mean_size": 6.0}, "RPBE against r²SCAN+rVV10": {"on_each_member's_sign": {"agree": 3, "disagree": 0, "too_close_to_tell": 1}, "on_each_pair's_order": {"agree": 5, "disagree": 0, "too_close_to_tell": 1}, "mean_difference": 0.148, "mean_absolute_difference_as_percent_of_the_mean_size": 70.2, "mean_absolute_difference_in_changes_between_members_as_percent_of_their_mean_size": 14.0}}}]}